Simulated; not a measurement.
{"formula": "Ti2Pd2Au2InAl", "space_group": "P-4m2", "property": "magnetic ground state among collinear orders", "method": {"name": "r²SCAN", "program": "dft", "known_error": "On metals with no moment on V to Ni or in an f shell in our tests, it told rightly whether a magnet has a net moment or is an antiferromagnet in 4 of 7, gave moments to 7 of 18 that have no magnetic order, and made weak magnets' moments several times too large. Its competing phases and elements may have used any of our builds. Put on one zero, their energies agreed within 0.13 meV per atom in nine of ten, but about one magnetic run in fifty ended in another state."}, "notes": ["The moments are spins alone, and a site's is that within a sphere whose radius is about 0.4 of its atom's shortest bond.", "A label such as Ti1 counts that element's sites, in the structure's order.", "The values with spin–orbit coupling rest on a further run, with no atom moved and the spins started along c. All the others leave it out."], "caution": "Some of these results are doubtful; see the notes after them.", "structure": {"cell": {"a": 4.42, "c": 6.733}, "sites": [["Ti", "1a", 0, 0, 0], ["Ti", "1c", 0.5, 0.5, 0.5], ["Pd", "2g", 0, 0.5, 0.2775], ["Au", "2g", 0, 0.5, 0.7353], ["In", "1b", 0.5, 0.5, 0], ["Al", "1d", 0, 0, 0.5]], "relaxed_in": "r²SCAN", "starting_structure": "a calculated one from the Open Quantum Materials Database"}, "values": {"magnetic_order": "ferromagnetic", "kind_of_order_is_decided_in_this_method": false, "net_moment_μB_per_formula_unit": 0.54, "magnetisation_T": 0.048, "site_moments_μB": {"Ti1": 0.55, "Ti2": -0.11}, "spin_polarisation_at_fermi_level_percent": -9, "with_spin_orbit": {"sizes_of_spin_moments_μB": {"Ti": {"from": 0.12, "to": 0.36}}, "net_spin_moment_μB_per_formula_unit": 0.27}, "without_it_on_the_same_k_points": {"sizes_of_spin_moments_μB": {"Ti": {"from": 0.13, "to": 0.38}}, "net_spin_moment_μB_per_formula_unit": 0.28}, "list_of_orders": [{"order": "spins opposed in half of the Ti1–Ti1 pairs at 4.42 Å", "energy_meV_per_magnetic_atom": -2.0}, {"order": "parallel spins (0.2 μB on Ti)", "energy_meV_per_magnetic_atom": 0}, {"order": "no moments", "energy_meV_per_magnetic_atom": 3.1}]}, "ground_state": {"method": "r²SCAN", "program": "dft", "energy_above_hull_meV_per_atom": 60}, "notes_on_the_results": {"notes": ["By their coarse meshes of k-points, the list's energies can be several meV off.", "The polarisation is averaged over about 0.1 eV, and is negative since it favours the minority spin.", "The magnetic order is undecided, since the lowest states are too close to rank with confidence. One of them has opposed spins and no net moment, and the values are for another. DFT often gives a metal weak moments that the real one lacks, so this one's may not be real.", "This is the lowest state found from seven collinear starts. The list's distances and energies, per magnetic atom, are from rougher runs with fewer k-points, on the structure relaxed from parallel spins. With the full k-points, and relaxed only where that promised a gain, the best other state lies 0.3 meV per magnetic atom higher. The atoms that count as magnetic here are half of the Ti.", "Its states at the Fermi level have no value with spin–orbit coupling, since the ground state and the further runs with it and without it don't all have the same net moment, which may or may not be the coupling's doing."]}}